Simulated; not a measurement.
{"formula": "Na3PrAc2Te6", "space_group": "C2/m", "property": "band gap", "method": {"name": "HSE06, without phonons or spin–orbit coupling, but for the values that name the coupling", "program": "our DFT code", "known_error": "In our tests on six semiconductors with 4f electrons in the core, HSE06's gap was narrower than the measured one, mostly an edge of absorption, by 0.35 eV on average and by up to 0.6."}, "notes": ["HSE06's band edges were sought on its k-mesh, at points where the ground state's bands lie at or near their edges, and where its own levels pointed to a narrower gap. So a place that symmetry doesn't fix is usually taken from those bands, and is only rough.", "Real 4f levels can lie within the gap, and absorb light below it.", "Coordinates of k are in the reciprocal axes of the conventional cell.", "The remaining notes are on the crystal's structure and ground state.", "Pr is calculated as trivalent, with its 4f electrons held in the core, so their moment and levels are left out. Its PAW file is pslibrary's, regenerated with an added f projector that was set by agreement with VASP.", "The ground state's values with spin–orbit coupling are our DFT code's without it, plus the changes that VASP finds in r²SCAN, since our DFT code can't add it with our PAW files that hold 4f electrons in the core."], "caution": "The crystal's structure or ground state is in some doubt; see the notes after the results.", "structure": {"cell": {"a": 20.101, "b": 4.683, "c": 9.202, "beta": 101.73}, "sites": [["Na", "2a", 0, 0, 0], ["Na", "4i", 0.3331, 0, 0.6668], ["Pr", "2c", 0, 0, 0.5], ["Ac", "4i", 0.3347, 0, 0.17], ["Te", "4i", 0.1635, 0, 0.5755], ["Te", "4i", 0.1656, 0, 0.0857], ["Te", "4i", 0.4979, 0, 0.7406]], "relaxed_in": "r²SCAN+rVV10", "starting_structure": "a calculated one from the Alexandria database"}, "values": {"band_gap_eV": 2.06, "gap_type": "indirect", "valence_top_at": "Γ", "conduction_bottom_at": "zone-boundary point k = (1, 0, 0)", "least_direct_gap_eV": 2.19, "least_direct_gap_at": "near k = (0.42, 0, 0.06)", "band_gap_with_spin_orbit_eV": 1.82, "least_direct_gap_with_spin_orbit_eV": 1.97}, "ground_state": {"method": "r²SCAN+rVV10", "program": "our DFT code", "energy_above_hull_meV_per_atom": 4, "band_gap_eV": 1.73, "band_gap_with_spin_orbit_eV": 1.49, "magnetic_order_without_4f_moments": "none"}, "notes_on_the_results": {"notes": ["The gap with spin–orbit coupling is HSE06's, less the 0.24 eV that the coupling takes from the gap in VASP's r²SCAN on this structure. That is only an estimate, and may be too wide, since VASP's band edges weren't searched for. The least direct gap with it is estimated in the same way. The coupling can't be added in our DFT code, since our PAW files with 4f electrons in the core are only scalar-relativistic.", "The remaining notes are on the crystal's structure and ground state.", "The ground state's band edges weren't searched for again with spin–orbit coupling, so its gap with that may be too wide."]}, "run_times": {"this_property": ["Our DFT code, HSE06 single point with band energies (12 atoms, 25 k-points, bands at 9 k-points): 7.9 min on 32 vCPUs (Intel Xeon)."]}}